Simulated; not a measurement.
{"formula": "SrFeZr2N4", "space_group": "Cmcm", "property": "band gap", "method": {"name": "HSE06, without phonons or spin–orbit coupling", "program": "dft", "known_error": "In our tests HSE06 left no gap in two magnets that are measured to have one of about 1 eV or more."}, "notes": ["The calculation keeps the crystal's symmetry, so it could miss a gap that needs orbitals or charges to order, or atoms to pair.", "The remaining notes are on the crystal's structure and ground state.", "r²SCAN can give a metal moments that are too large, or that the real one lacks, and can choose the wrong order."], "caution": "The crystal's structure or ground state is in some doubt; see the notes after the results.", "values": {"band_gap_eV": 0.0}, "structure": {"cell": {"a": 3.296, "b": 11.263, "c": 11.265}, "sites": [["Sr", "4c", 0, 0.0992, 0.25], ["Fe", "4c", 0, 0.8304, 0.25], ["Zr", "8f", 0, 0.3677, 0.0476], ["N", "4a", 0, 0, 0], ["N", "4c", 0, 0.4213, 0.25], ["N", "8f", 0, 0.2624, 0.609]], "relaxed_in": "r²SCAN", "starting_structure": "a calculated one from the Alexandria database"}, "ground_state": {"method": "r²SCAN", "program": "dft", "energy_above_hull_meV_per_atom": 0, "band_gap_eV": 0.0, "magnetic_order": "antiferromagnetic"}, "notes_on_the_results": {"notes": ["The remaining notes are on the crystal's structure and ground state.", "In its magnetic order, a distortion strains the crystal by up to 0.3% and shifts atoms by up to 0.04 Å, which is averaged out in the structure that is given.", "Without a U, r²SCAN may turn an insulating nitride with moments into a metal: in our tests HSE06 opened a gap of over 0.3 eV in 12 of 40 such metals."]}, "run_times": {"this_property": ["HSE06 single point with band energies, 2 runs (32 atoms, 40 k-points, bands at 11 k-points, spin-polarised): 87 to 99 s each on 32 vCPUs (AMD EPYC).", "PBEsol+U single point, 2 runs (32 atoms, 8 k-points, spin-polarised): 22 to 26 s each on 4 vCPUs (AMD EPYC).", "PBEsol+U search for the lowest filling of the orbitals (32 atoms, 8 k-points, spin-polarised, light settings): 2.4 min on 4 vCPUs (AMD EPYC).", "Together these used 1.9 vCPU-hours."]}}